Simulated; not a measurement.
{"formula": "ZnHfN2", "space_group": "I-42d", "property": "elastic stiffness", "method": {"name": "r²SCAN, from the stresses under strains of about 1% with the atoms relaxed, at 0 K", "program": "dft", "known_error": "In our tests of r²SCAN on semiconductors and insulators without moments, the bulk modulus was typically 6% from the measured one (167 crystals), and the shear modulus 4%, mostly too high (57)."}, "notes": ["The constants are the independent ones, in Voigt's notation, with x along a and y in the plane of a and b.", "The first three moduli are a polycrystal's, as Hill's means of Reuss's and Voigt's bounds, and they give the sound speeds and the Debye temperature. The hydrostatic bulk modulus is a single crystal's, in the limit of zero pressure. The minimum conductivity is Cahill's estimate of what vibrations alone would carry in the same solid fully disordered, at high temperature, and isn't the crystal's.", "An elastically stable crystal can still have unstable vibrations.", "The values leave out spin–orbit coupling.", "The remaining notes are on the crystal's structure and ground state.", "The gap in r²SCAN is typically 20 to 30% too narrow, by our tests."], "structure": {"cell": {"a": 4.701, "c": 9.727}, "sites": [["Zn", "4a", 0, 0, 0], ["Hf", "4b", 0, 0, 0.5], ["N", "8d", 0.2535, 0.25, 0.125]], "relaxed_in": "r²SCAN", "starting_structure": "a calculated one from the Alexandria database"}, "values": {"bulk_modulus_GPa": 154, "shear_modulus_GPa": 52.7, "young_modulus_GPa": 142, "poisson_ratio": 0.35, "elastically_stable": true, "elastic_constants_GPa": {"C11": 186, "C12": 130, "C13": 135, "C33": 224, "C44": 75.3, "C66": 70.5}, "density_g_per_cm3": 8.4, "hydrostatic_bulk_modulus_GPa": 153, "bulk_modulus_bounds_GPa": [153, 155], "shear_modulus_bounds_GPa": [48.1, 57.2], "universal_anisotropy_index": 0.96, "bulk_over_shear_modulus": 2.93, "young_moduli_along_x_y_z_GPa": [81.3, 81.3, 109], "linear_compressibilities_along_x_y_z_per_TPa": [2.59, 2.59, 1.34], "longitudinal_sound_speed_km_per_s": 5.17, "transverse_sound_speed_km_per_s": 2.5, "mean_sound_speed_km_per_s": 2.81, "debye_temperature_K": 352, "minimum_lattice_thermal_conductivity_W_per_m_K": 1.0}, "ground_state": {"method": "r²SCAN", "program": "dft", "energy_above_hull_meV_per_atom": 86, "magnetic_order": "none"}, "notes_on_the_results": {"notes": ["The remaining notes are on the crystal's structure and ground state.", "The crystal lies 86 meV per atom above another structure of this formula, one from the Materials Project in space group P3m1."]}, "run_times": {"this_property": ["r²SCAN relaxation in a fixed cell for the elastic constants, 2 runs (8 atoms, 200 k-points, 4 steps): 12 to 14 s each on 16 vCPUs (AMD EPYC).", "r²SCAN relaxation in a fixed cell for the elastic constants, 2 runs (8 atoms, 200 k-points, 4 steps): 23 s each on 4 vCPUs (AMD EPYC).", "Together these used 10 vCPU-minutes."]}}